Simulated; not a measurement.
{"material": "amorphous SiO₂/largely crystalline HfO₂ with an oxide layer of 50% B and 50% Zr", "family": "dipole layers between amorphous silica and largely crystalline hafnia", "design": {"dopant": "B", "codopant": "Zr", "share": 50}, "added_cations_1e14_per_cm2": {"B": 3.63, "Zr": 3.63}, "method": "Learned potentials made this structure. NEP89 quenched the two films, and PET-MAD relaxed them, and then, with every mass set to 25 u, melted the middle of the stack at 5000 K, held it at 3200 K for 4.5 ps, cooled it to 1400 K in 9 ps and then to 100 K, and relaxed it. r²SCAN at 500 eV (PAW, Γ point, dipole correction) then relaxed it for up to 12 steps, towards 0.12 eV/Å. Atoms tagged 0 stayed where the potentials put them, and those tagged 2 moved as one body. The undoped stacks' and crystalline oxides' values were calculated beforehand in the DFT code, with the same PAW files. A threshold shift is the vacuum step of a blank, which is the same stack with a layer of HfO₂, less this stack's.", "check_against_measurements": "This method missed its check: for six elements, differences between mean shifts were 0.32 V off, where 0.25 was allowed and predicting no change gives 0.44. That supports a large change's direction, and not its size. The other quantities are unchecked. No measured shift was compared for B. No measured shift was compared for Zr.", "limits": "There is no silicon channel, gate metal or fixed charge, and the layer was put at the interface by hand. The potentials have no explicit long-range electrostatics. PET-MAD's energies favour large dipoles more than r²SCAN's do, so it probably exaggerates differences between layers. The slab's free faces can set its gap. The melt's height is fixed by an assumed volume for each oxide, which the added thickness mostly repeats.", "note": "This is one small glass. Its step scatters from glass to glass by 0.6 to 1.2 V, depending on the layer, so only the mean of many is a prediction. A state's shares are as the DFT code divides it among the atoms, and another division would give other shares.", "zero_of_the_shifts": "The blank only adds HfO₂ to HfO₂, which should shift nothing, yet its vacuum step lies 0.26 ± 0.05 V from that of the stack with no layer, for an unknown cause. So the zero of these shifts is unsure by about that much, and those from the blank were mostly more negative than the measured ones. This layer's mean shift is negative from the blank and positive from the stack with no layer, so the calculation doesn't show which way it moves a threshold.", "threshold_shift_of_all_cells_V": {"mean": -0.126, "standard_error": 0.064, "cells": 127, "mean_from_the_stack_with_no_layer": 0.138}, "r2SCAN": {"vacuum_step_hafnia_less_silica_eV": -2.046, "slab_gap_eV": 2.116, "highest_filled_state_shares": {"Si": 0.07, "O": 0.92, "Hf": 0.0, "B": 0.0, "Zr": 0.0}, "lowest_empty_state_shares": {"Si": 0.0, "O": 0.37, "Hf": 0.33, "B": 0.0, "Zr": 0.29}, "threshold_shift_V": 0.025, "largest_force_left_eV_per_angstrom": 0.078, "dopants": {"B": {"effective_coordination_number": 2.7, "oxygen_bond_angstrom": 1.344, "share_of_its_oxygens_on_Si": 0.27, "share_of_its_oxygens_on_Hf": 0.64}, "Zr": {"effective_coordination_number": 4.84, "oxygen_bond_angstrom": 2.044, "share_of_its_oxygens_on_Si": 0.11, "share_of_its_oxygens_on_Hf": 0.78}}, "Si_O_Si_bridges": 44, "oxygens_on_one_Si": 8, "O_O_bonds": 0}, "structure_from_the_learned_potentials": {"cell_angstrom": [10.5, 10.5, 29.0], "elements": "Si O O Si O O Si O O O O O O O O O O O Si Si O Si O O O O Si Si O O Si O O Si Si O Si O Si Si O O O O Si Si O O O O O O O Si Si O O O Si Si Si O O Si O O O Si O O O Si O Hf Hf O Hf O O O Hf O O Hf O O O O O O Hf Hf Hf O O O O Hf O Hf Hf O O Hf Hf O O Hf O Hf Hf O Hf O Hf O Hf O O O O O Hf O O Hf O O O Hf O O O O O O O O O O O Hf O Hf O O O B O Zr B O Zr Zr O Zr O O O B B O O O O O", "tags": "1101100101110010011011110110010001000101000001111001001000110110100010101112221221122122211212112222111212211222211211112211221211212112212211121111111111111111111111", "positions_angstrom": [[5.717, 9.782, 13.155], [3.272, 6.589, 9.894], [6.627, 9.704, 5.442], [9.247, 2.319, 11.917], [8.497, 6.256, 11.906], [6.718, 4.893, 7.636], [4.509, 2.993, 8.35], [5.905, 2.891, 9.18], [7.6, 8.615, 7.734], [7.305, 9.653, 12.611], [5.84, 6.125, 12.025], [6.828, 10.073, 9.922], [5.556, 5.339, 5.299], [1.045, 4.351, 5.96], [3.758, 9.986, 9.994], [8.348, 3.036, 8.3], [1.243, 9.675, 5.573], [7.333, 4.808, 10.193], [2.365, 5.92, 11.124], [0.204, 8.68, 6.35], [4.909, 8.418, 12.887], [6.949, 0.246, 11.393], [2.582, 10.414, 12.437], [1.003, 6.959, 11.262], [4.457, 6.346, 7.419], [7.949, 1.509, 11.387], [4.679, 6.82, 12.935], [7.862, 9.688, 6.519], [9.864, 2.401, 6.263], [1.874, 4.463, 11.016], [4.021, 10.445, 8.459], [7.293, 3.114, 5.851], [2.915, 6.08, 5.326], [0.693, 2.146, 9.607], [3.371, 5.82, 8.481], [4.822, 3.277, 6.77], [7.117, 3.914, 8.88], [10.392, 0.82, 9.016], [1.555, 5.878, 6.215], [7.127, 6.186, 11.025], [3.652, 4.265, 8.899], [3.831, 10.454, 5.339], [1.917, 5.953, 7.797], [3.85, 1.557, 8.548], [6.113, 4.17, 6.298], [2.444, 0.019, 10.838], [7.061, 7.438, 10.021], [0.482, 8.645, 13.051], [5.46, 0.502, 12.049], [1.891, 1.73, 6.192], [5.171, 9.845, 7.477], [1.976, 1.517, 10.384], [8.015, 0.734, 7.008], [0.844, 2.901, 6.696], [8.786, 5.253, 13.122], [9.223, 9.119, 5.841], [2.683, 10.059, 7.624], [0.941, 3.118, 8.31], [0.024, 9.731, 9.31], [7.661, 8.782, 9.358], [2.395, 0.167, 6.137], [3.22, 6.417, 12.44], [2.244, 6.025, 15.282], [8.362, 2.306, 6.829], [1.194, 9.534, 10.411], [4.749, 7.971, 5.42], [0.517, 7.113, 5.958], [4.431, 6.442, 5.805], [9.166, 9.069, 9.909], [0.293, 8.938, 7.957], [10.175, 2.774, 10.715], [5.069, 9.499, 5.878], [1.902, 0.038, 18.687], [5.967, 9.163, 19.525], [1.208, 1.926, 19.522], [3.742, 9.133, 21.881], [4.86, 7.385, 22.17], [6.225, 0.382, 23.643], [1.929, 7.928, 18.54], [3.741, 5.639, 21.882], [4.858, 0.384, 22.168], [6.01, 2.606, 15.446], [7.203, 7.99, 15.564], [7.523, 9.128, 23.271], [3.742, 2.136, 21.88], [3.725, 7.508, 16.414], [8.993, 5.631, 21.882], [6.269, 2.128, 21.684], [8.667, 0.378, 23.693], [2.895, 2.715, 19.23], [0.322, 5.719, 15.715], [2.275, 9.132, 23.275], [3.979, 3.821, 18.027], [3.418, 3.886, 23.694], [1.862, 1.553, 14.972], [3.063, 5.368, 18.888], [8.667, 3.876, 23.692], [4.857, 3.887, 22.168], [8.672, 7.38, 23.699], [7.52, 2.127, 23.269], [1.398, 10.339, 14.033], [0.388, 5.356, 17.773], [3.557, 0.779, 16.444], [2.272, 2.134, 23.27], [6.265, 5.777, 19.478], [0.976, 3.884, 23.644], [8.994, 9.128, 21.881], [1.302, 5.875, 19.462], [5.362, 3.906, 19.903], [10.111, 7.38, 22.173], [10.107, 3.879, 22.169], [1.023, 9.123, 21.691], [7.522, 5.629, 23.271], [1.96, 9.303, 15.562], [0.576, 9.078, 19.458], [3.424, 7.386, 23.701], [2.904, 9.348, 17.269], [8.097, 5.231, 19.247], [7.589, 0.145, 16.814], [5.016, 9.341, 17.623], [6.271, 9.126, 21.687], [6.23, 7.38, 23.644], [5.657, 0.86, 16.292], [9.056, 4.284, 16.322], [6.226, 3.883, 23.642], [2.272, 5.635, 23.274], [5.086, 7.41, 20.104], [1.019, 2.128, 21.686], [0.193, 3.918, 19.951], [9.338, 4.031, 18.338], [6.27, 5.63, 21.686], [5.536, 5.451, 17.561], [1.02, 5.628, 21.688], [10.2, 0.419, 20.055], [10.381, 2.142, 18.002], [3.418, 0.386, 23.693], [8.992, 2.127, 21.878], [9.848, 10.32, 14.8], [0.981, 7.379, 23.649], [0.976, 0.384, 23.644], [9.725, 9.376, 17.91], [6.2, 1.958, 19.621], [7.407, 0.15, 19.587], [10.108, 0.378, 22.169], [10.051, 7.441, 15.915], [8.525, 1.765, 14.743], [4.938, 0.362, 20.07], [0.737, 7.858, 12.107], [4.589, 6.434, 14.574], [7.67, 3.519, 15.051], [2.767, 1.857, 15.938], [10.185, 5.448, 13.857], [8.843, 8.95, 16.052], [5.779, 7.372, 16.736], [5.525, 10.23, 14.671], [8.872, 0.732, 18.332], [2.986, 3.115, 16.43], [7.521, 5.267, 14.146], [8.702, 3.608, 12.767], [3.425, 6.632, 15.38], [9.404, 0.968, 14.181], [7.906, 2.554, 18.681], [5.291, 2.143, 17.903], [6.903, 7.654, 18.4], [10.041, 1.274, 12.972], [10.38, 7.308, 20.081]]}, "structure_after_r2SCAN": {"cell_angstrom": [10.5, 10.5, 29.0], "elements": "Si O O Si O O Si O O O O O O O O O O O Si Si O Si O O O O Si Si O O Si O O Si Si O Si O Si Si O O O O Si Si O O O O O O O Si Si O O O Si Si Si O O Si O O O Si O O O Si O Hf Hf O Hf O O O Hf O O Hf O O O O O O Hf Hf Hf O O O O Hf O Hf Hf O O Hf Hf O O Hf O Hf Hf O Hf O Hf O Hf O O O O O Hf O O Hf O O O Hf O O O O O O O O O O O Hf O Hf O O O B O Zr B O Zr Zr O Zr O O O B B O O O O O", "tags": "1101100101110010011011110110010001000101000001111001001000110110100010101112221221122122211212112222111212211222211211112211221211212112212211121111111111111111111111", "positions_angstrom": [[5.946, 9.867, 13.124], [3.313, 6.599, 9.887], [6.627, 9.704, 5.442], [9.361, 2.375, 11.879], [8.63, 6.283, 11.834], [6.718, 4.893, 7.636], [4.509, 2.993, 8.35], [5.901, 2.904, 9.191], [7.6, 8.615, 7.734], [7.509, 9.766, 12.521], [5.982, 6.134, 12.043], [6.915, 10.149, 9.868], [5.556, 5.339, 5.299], [1.045, 4.351, 5.96], [3.8, 9.985, 9.995], [8.348, 3.036, 8.3], [1.243, 9.675, 5.573], [7.387, 4.82, 10.178], [2.507, 5.959, 11.2], [0.204, 8.68, 6.35], [5.17, 8.483, 12.912], [7.071, 0.348, 11.322], [2.677, 10.444, 12.43], [1.112, 6.972, 11.311], [4.457, 6.346, 7.419], [8.034, 1.641, 11.319], [4.861, 6.9, 12.93], [7.862, 9.688, 6.519], [9.864, 2.401, 6.263], [2.106, 4.486, 11.251], [4.021, 10.445, 8.459], [7.293, 3.114, 5.851], [2.915, 6.08, 5.326], [0.736, 2.136, 9.594], [3.371, 5.82, 8.481], [4.822, 3.277, 6.77], [7.117, 3.914, 8.88], [10.407, 0.816, 9.045], [1.555, 5.878, 6.215], [7.228, 6.204, 11.0], [3.652, 4.265, 8.899], [3.831, 10.454, 5.339], [1.917, 5.953, 7.797], [3.85, 1.557, 8.548], [6.113, 4.17, 6.298], [2.492, 0.027, 10.835], [7.091, 7.478, 10.035], [0.651, 8.659, 13.12], [5.601, 0.565, 12.024], [1.891, 1.73, 6.192], [5.171, 9.845, 7.477], [2.014, 1.516, 10.374], [8.015, 0.734, 7.008], [0.844, 2.901, 6.696], [9.0, 5.345, 13.074], [9.223, 9.119, 5.841], [2.683, 10.059, 7.624], [0.941, 3.118, 8.31], [0.06, 9.722, 9.322], [7.7, 8.806, 9.351], [2.395, 0.167, 6.137], [3.376, 6.634, 12.437], [2.475, 6.097, 15.273], [8.362, 2.306, 6.829], [1.239, 9.541, 10.415], [4.749, 7.971, 5.42], [0.517, 7.113, 5.958], [4.431, 6.442, 5.805], [9.204, 9.058, 9.916], [0.293, 8.938, 7.957], [10.278, 2.857, 10.688], [5.069, 9.499, 5.878], [2.228, 0.107, 18.657], [6.309, 9.236, 19.458], [1.548, 1.983, 19.467], [4.098, 9.198, 21.827], [5.216, 7.45, 22.116], [6.58, 0.447, 23.588], [2.243, 7.992, 18.505], [4.097, 5.703, 21.828], [5.213, 0.448, 22.113], [6.267, 2.796, 15.521], [7.427, 8.086, 15.497], [7.879, 9.192, 23.217], [4.098, 2.2, 21.826], [3.97, 7.61, 16.356], [9.348, 5.696, 21.828], [6.625, 2.192, 21.63], [9.023, 0.442, 23.639], [3.221, 2.798, 19.2], [0.558, 5.733, 15.622], [2.63, 9.197, 23.221], [4.298, 3.883, 17.964], [3.774, 3.95, 23.64], [2.085, 1.608, 14.976], [3.344, 5.42, 18.811], [9.023, 3.941, 23.638], [5.213, 3.951, 22.114], [9.028, 7.444, 23.645], [7.876, 2.192, 23.214], [1.545, 10.415, 14.053], [0.674, 5.409, 17.686], [3.865, 0.83, 16.355], [2.628, 2.199, 23.216], [6.611, 5.843, 19.407], [1.332, 3.949, 23.59], [9.35, 9.192, 21.827], [1.594, 5.939, 19.374], [5.702, 3.979, 19.849], [10.467, 7.444, 22.119], [10.463, 3.944, 22.114], [1.379, 9.187, 21.637], [7.878, 5.693, 23.217], [2.136, 9.384, 15.574], [0.891, 9.137, 19.403], [3.78, 7.451, 23.647], [3.197, 9.438, 17.214], [8.429, 5.288, 19.1], [7.869, 0.21, 16.817], [5.307, 9.393, 17.592], [6.626, 9.19, 21.633], [6.586, 7.444, 23.59], [5.978, 0.97, 16.235], [9.438, 4.182, 16.178], [6.582, 3.947, 23.588], [2.628, 5.699, 23.22], [5.454, 7.478, 20.051], [1.375, 2.192, 21.632], [0.499, 3.985, 19.882], [9.678, 4.055, 18.235], [6.626, 5.694, 21.632], [5.812, 5.536, 17.531], [1.376, 5.693, 21.634], [10.53, 0.485, 20.011], [10.713, 2.176, 17.954], [3.774, 0.45, 23.638], [9.347, 2.191, 21.824], [9.993, 10.386, 14.77], [1.336, 7.443, 23.595], [1.332, 0.449, 23.589], [10.042, 9.44, 17.865], [6.527, 2.028, 19.571], [7.743, 0.218, 19.574], [10.464, 0.443, 22.115], [10.234, 7.423, 15.895], [8.386, 1.608, 14.472], [5.276, 0.42, 20.023], [0.876, 7.856, 12.185], [4.808, 6.475, 14.552], [7.946, 3.53, 14.932], [3.042, 1.908, 15.892], [10.423, 5.576, 13.744], [9.081, 8.97, 16.049], [6.026, 7.452, 16.682], [5.8, 10.346, 14.631], [9.191, 0.787, 18.306], [3.275, 3.157, 16.401], [7.798, 5.352, 14.171], [8.904, 3.668, 12.79], [3.655, 6.705, 15.35], [9.43, 0.918, 14.045], [8.224, 2.606, 18.614], [5.568, 2.167, 17.89], [7.238, 7.741, 18.303], [10.142, 1.287, 12.896], [10.693, 7.377, 20.034]]}, "run_times": ["melt and quench of 2 cells with the learned potential PET-MAD, 64 runs (166 atoms): 2,030 to 6,661 s each on 4 vCPUs (AMD EPYC, Intel Xeon).", "r²SCAN relaxation, 127 runs (166 atoms): 93 to 760 s each on 16 vCPUs (AMD EPYC, Intel Xeon).", "HSE06 single point, 4 runs (166 atoms): 392 to 608 s each on 16 vCPUs (AMD EPYC)."]}